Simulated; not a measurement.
{"formula": "Mn3O4", "space_group": "I4_1/amd", "property": "Bader charges", "method": {"name": "r²SCAN+U (U = 1.7 eV on Mn), with Bader's analysis of the density", "program": "our DFT code", "known_error": "In our tests on over 100 crystals, our DFT code's and VASP's mean charges of an element differed by 0.01 e in the median, and by about 0.3 e at most, in perchlorates, where our DFT code's match a calculation with all the electrons."}, "notes": ["Sites are numbered by element in the order of the structure's list, and are given only where an element's atoms differ by 0.05 e or more.", "A Bader charge is not an oxidation state: in a salt it's usually smaller, and in an alloy it also counts how the atoms share the space.", "Our own script averages the atoms' charges, and gives any maximum of the density on a bond between two like atoms of a non-metal or metalloid to those atoms.", "The remaining notes are on the crystal's structure and ground state.", "In our tests on oxides, the gap in r²SCAN with a U missed measured ones by 0.5 eV on average, and was about as often too wide as too narrow.", "r²SCAN+U can choose the wrong magnetic order, or give one to a crystal that really has none."], "caution": "The crystal's structure or ground state is in some doubt; see the notes after the results.", "structure": {"origin_choice": 2, "cell": {"a": 5.78, "c": 9.48}, "sites": [["Mn", "4a", 0, 0.75, 0.125], ["Mn", "8d", 0, 0, 0.5], ["O", "16h", 0, 0.0277, 0.258]], "relaxed_in": "r²SCAN+U (U = 1.7 eV on Mn)", "starting_structure": "a measured one from the Crystallography Open Database"}, "values": {"mean_charges_e": {"Mn": 1.71, "O": -1.28}, "charges_of_unlike_sites_e": {"Mn1": 1.52, "Mn2": 1.81}, "mean_basin_volumes_Å3": {"Mn": 9.3, "O": 12.8}}, "ground_state": {"method": "r²SCAN+U", "program": "our DFT code", "energy_above_hull_meV_per_atom": 0, "magnetic_order": "antiferromagnetic"}, "notes_on_the_results": {"notes": ["The remaining notes are on the crystal's structure and ground state.", "In its magnetic order, a distortion strains the crystal by up to 0.4% and shifts atoms by up to 0.02 Å, which is averaged out in the structure that is given."]}, "run_times": {"this_property": ["Our DFT code, r²SCAN+U single point with Bader charges (14 atoms, 245 k-points, spin-polarised): 33 s on 16 vCPUs (AMD EPYC)."]}}